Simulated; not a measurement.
{"formula": "AgIn2PSe2", "space_group": "I-4m2", "property": "point defect", "of": {"defect": "Sn on In's site"}, "method": {"name": "DD-RSH-CAM supercell at one k-point, with the atoms held where r²SCAN+rVV10 left them after a search in PBEsol, and corrected for its size", "program": "VASP 6.6.1, with our DFT code for the band gap and the permittivities, and pydefect 0.10.1 for the correction", "known_error": "Seventeen donors' levels were 0.19 eV from measured ones on average, but the six deeper than 0.1 eV were 0.4 off and the worst 1.7."}, "notes": ["Those differ slightly, which adds to the error of any difference between the runs, and can by itself fail a check.", "Charges from +1 to −1 were calculated, in a supercell of 54 atoms whose images lie 12.5 Å apart. There, at one mean-value k-point, away from Γ, VASP relaxed eleven defect structures with PBEsol, and then, with r²SCAN+rVV10, the best at each charge that the defect held. A relaxation stops, often at its first step in the second functional, once it is predicted to gain under 4 meV more in the first or 8 meV in the second, and that gain is counted. One that runs out of steps may have up to 50 meV left. The size correction (after Kumagai and Oba) uses a static permittivity of 10.1 to 11.3 by axis, from our DFT code's perturbation theory with r²SCAN. That functional gives this crystal a direct gap of only 0.37 eV, so the permittivity is a rough one, from a coarse k-mesh that avoids the points of high symmetry.", "Only the nearest neighbours are listed, so longer bonds may be left out.", "A shallow level's depth isn't the hybrid's own, since the model takes its mass and permittivity from the study in r²SCAN.", "The remaining notes are on the crystal's structure and ground state.", "r²SCAN+rVV10 puts Cu's and Ag's filled d levels too high, so such a compound's gap is typically 0.6 to 1.1 eV too narrow, and can close."], "values": {"host_band_gap_eV": 1.11, "stable_charges": [1, 0], "transition_levels": [{"charges": "+1/0", "above_valence_band_eV": 1.1, "below_conduction_band_eV": 0.01, "kind": "shallow donor"}]}, "structure": {"cell": {"a": 4.18, "c": 18.456}, "sites": [["Ag", "2a", 0, 0, 0], ["In", "4e", 0, 0, 0.3289], ["P", "2c", 0, 0.5, 0.25], ["Se", "4f", 0, 0.5, 0.5865]], "relaxed_in": "r²SCAN+rVV10", "starting_structure": "a calculated one, made by putting other elements into a structure from the Materials Project or the Crystallography Open Database and relaxing it with the learned potential PET-OMat"}, "ground_state": {"method": "r²SCAN+rVV10", "program": "our DFT code", "energy_above_hull_meV_per_atom": 16, "magnetic_order": "none"}, "notes_on_the_results": {"notes": ["VASP then ran DD-RSH-CAM on three of the defect's structures and on the perfect cell, with the atoms held. Those are the states that were stable in r²SCAN or might become so, and the hybrid hasn't tested any other charge. The valence-band top is the perfect cell's highest level, moved by r²SCAN's step from its k-point to the true top, and the gap of 1.1 eV is DD-RSH-CAM's by our DFT code. DD-RSH-CAM's share of exact exchange falls from 100% at short range to 11% at long range, which is the inverse of the crystal's electronic permittivity, and is half way between at 0.4 Å.", "As the Fermi level rises through the gap, the defect's charge goes from +1 to 0. (+1/0) is shallow: no deeper state of its electron was found, and a hydrogen-like model with a calculated band mass of 0.088 free-electron masses binds it by roughly 0.01 eV. No negative state was found to be stable in the gap (though the crossing (+1/−1) lies only 0.42 eV inside the conduction band).", "Counting from the valence-band top, the study from r²SCAN+rVV10's energies, in HSE06's gap of 0.9 eV, has (+1/0) shallow, about 0.01 eV from the conduction-band bottom by a hydrogen-like model.", "At a charge of +1, it has 2 P at 2.53 Å and 2 Se at 2.58 Å, where In had 2 P at 2.55 Å and 2 Se at 2.61 Å."]}, "run_times": {"this_property": ["Our DFT code, r²SCAN DFPT permittivity and Born charges with their ground state (6 atoms, 243 k-points, further k-points of its own for the field's response): 28 s on 16 vCPUs (AMD EPYC).", "Our DFT code, RPA@r²SCAN dielectric matrix at one q-point with its ground state (6 atoms, 9 k-points, 673 empty bands, 150 eV screening cutoff): 22 s on 16 vCPUs (AMD EPYC).", "Our DFT code, DD-RSH-CAM single point (6 atoms, 147 k-points): 56 s on 16 vCPUs (AMD EPYC).", "Our DFT code, r²SCAN single point, 2 runs (6 atoms): 8 s (64 k-points) and 12 s (243 k-points) on 4 vCPUs (AMD EPYC).", "Our DFT code, r²SCAN single point with band energies, 4 runs (6 atoms): from 8 s (147 k-points, bands at 4 k-points) to 20 s (144 k-points, bands at 92 k-points) on 4 vCPUs (AMD EPYC), summing to 49 s.", "Our DFT code, HSE06 single point, 2 runs (6 atoms, 147 k-points): 35 to 42 s each on 16 vCPUs (AMD EPYC).", "Our DFT code, r²SCAN DFPT permittivity and Born charges with their ground state (6 atoms, 64 k-points): 3.1 min on 4 vCPUs (AMD EPYC).", "Our DFT code, r²SCAN DFPT Γ-point phonons with their ground state (6 atoms, 64 k-points): 12 min on 4 vCPUs (AMD EPYC).", "pydefect, finite-size charge corrections, 17 runs: 2 s each on 4 vCPUs (AMD EPYC), summing to 34 s.", "Its runs, timed or not, include those on the perfect crystal, and the semilocal search for the defect's structures."]}}